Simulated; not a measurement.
{"formula": "RbIrHCl6", "space_group": "Pm", "property": "refractive index and optical absorption", "method": {"name": "r²SCAN+rVV10 by independent particles, moved to HSE06's gap, without excitons, local fields, phonons or spin–orbit coupling", "program": "The DFT code (and the DFT code for the ground state's spin–orbit coupling)", "known_error": "We have no test on magnets, and in our tests on 54 other crystals with direct gaps over 1.2 eV, it missed the refractive index measured below the gap by 3% on average."}, "notes": ["Spin–orbit coupling, which is left out, may change the gap and this spectrum.", "The onsets share the error of HSE06's gap. In our one test on a magnet of a 4d or 5d metal HSE06's gap was about 2 eV wider than the measured one, and in 44 magnetic insulators of 3d metals it missed by 0.7 eV on average.", "The remaining notes are on the crystal's structure and ground state.", "Without a U, the gap in r²SCAN+rVV10 of a compound with moments on an open d shell can be several times too narrow.", "The magnetic orders were compared without spin–orbit coupling, which is strong on Ir, and can change which is lowest.", "r²SCAN+rVV10 can choose the wrong magnetic order, or give one to a crystal that really has none."], "caution": "Some of these results are doubtful; see the notes after them.", "structure": {"cell": {"a": 6.043, "b": 6.723, "c": 6.089, "beta": 112.25}, "sites": [["Rb", "1a", 0, 0, 0], ["Ir", "1b", 0.2522, 0.5, 0.7487], ["H", "1b", 0.7212, 0.5, 0.7165], ["Cl", "1b", 0.0051, 0.5, 0.9652], ["Cl", "1b", 0.4994, 0.5, 0.5271], ["Cl", "2c", 0.0145, 0.2551, 0.5058], ["Cl", "2c", 0.4875, 0.2557, 0.9952]], "relaxed_in": "r²SCAN+rVV10", "starting_structure": "a calculated one from the Alexandria database"}, "values": {"refractive_index_at_long_wavelengths": 2.03, "electronic_permittivity": 4.15, "refractive_index_at_589_nm": 2.07, "refractive_index_at_589_nm_by_polarisation": {"along b": 2.16, "at 55° from c": 2.23, "at 33° from a": 1.81}, "birefringence_at_long_wavelengths": 0.335, "birefringence_at_589_nm": 0.413, "abbe_number": null, "onset_of_direct_absorption_at_1_per_μm_eV": 1.79, "onset_above_band_gap_eV": 0.34, "onset_of_direct_absorption_at_10_per_μm_eV": 2.0, "direct_absorption_at_589_nm_per_μm": 39, "efficiency_of_an_ideal_solar_cell_0.5_μm_thick_by_direct_absorption_percent": 22.0}, "ground_state": {"method": "r²SCAN+rVV10", "program": "The DFT code, and the DFT code for spin–orbit coupling, in r²SCAN's locally collinear form", "energy_above_hull_meV_per_atom": 47, "magnetic_order": "antiferromagnetic"}, "notes_on_the_results": {"notes": ["Every transition is moved up by 1.09 eV, which makes the least direct gap 1.45 eV, as in HSE06. That is also its band gap.", "The transition across r²SCAN+rVV10's least direct gap is forbidden or nearly so: its Kane energy 2|p|²/m is under 0.01 eV. No transition at that point up to 3.0 eV higher has a mean Kane energy of 1 eV.", "Direct absorption that is under 1 per μm, but can still matter in a thick piece, begins at the least direct gap of 1.45 eV.", "Some polarisation reaches 1 per μm at 1.66 eV, and at 2.88 eV all of them do, a spread of 1.22 eV. The first polarisation lies nearly perpendicular to the ab plane and the last at 32° from a, 63° apart. In between, the strongest absorption falls back to 0.11 per μm, at 2.42 eV.", "Up to 8 eV, the mean ε₂, smoothed by 0.1 eV, has 5 peaks, of which the lowest in energy and the most prominent are 5.1 at 2.1 eV, 2.8 at 2.7 eV, 2.5 at 5.4 eV and 3.7 at 7.3 eV.", "Light of 589 nm lies above the direct gap, so the index there is the real part of a complex one, which we haven't tested and which can change fast with the wavelength. The mean index doesn't rise from 656 nm to 486, where it is 2.55 and 2.28, so it has no Abbe number.", "The mean indices, the absorption, its onsets and the efficiency are from n and k averaged over the three principal polarisations, whose permittivities are the eigenvalues of the complex tensor. The electronic permittivity is the mean of those eigenvalues in the static limit, and so needn't be the mean index squared. At 589 nm the three polarisations have indices of 1.81, 2.16 and 2.23, and coefficients 4πk/λ of 0.52, 68 and 48 per μm. The onsets that are given for single polarisations are for linear ones, which needn't be these. Where the polarisations differ much, a real film or powder can be far from their mean, depending on its grains' size and orientation. Strong transitions at lower photon energies push at least one polarisation's ε₁ near or below zero there. Local fields and those transitions' lifetimes would move and weaken that resonance, so the values at this wavelength are only rough.", "Sunlight (AM1.5G) offers 31.0 mA/cm² above the band gap of 1.45 eV, of which a film 500 nm thick on a mirror, with no reflection at its front, absorbs 21.0. With only the radiative loss of a perfect absorber with that gap, a film's efficiency would be 22.0%. That is as uncertain as the absorption near the edge.", "The shift exceeds the gap that it corrects, so the strength of the absorption near the edge is uncertain. Where that absorption is strong, the index is uncertain too, even at long wavelengths. In a magnet one shift for all transitions is crude, and those within an ion's own shell, which colour many such crystals, are missing. If p, d or f levels of Ir form a band edge, spin–orbit coupling mixes them, which can brighten a weak or forbidden transition, though not one that parity forbids, and can shrink the spread between polarisations.", "The remaining notes are on the crystal's structure and ground state.", "The crystal's relaxation began in space group P1 with 9 atoms in the primitive cell, and ended within 0.03 Å of the higher symmetry of space group Pm.", "Spin–orbit coupling takes the ground state's largest spin moment from 0.50 to 0.28 μB.", "The two runs' gaps are 0.47 eV with the coupling and 0.37 eV without it. The gap with the coupling is given as it stands, so its difference from the ground state's own gap includes the change of PAW data. The spins' common axis was held where it started, and another may be lower in energy.", "With spin–orbit coupling, Ir's spin density can point many ways within each atom, and r²SCAN has no unique form for that. The run with it takes the locally collinear form, which follows the spin's direction at each point. The gap and Ir's spin can depend strongly on that choice, and on the code. The projected form, which is the DFT code's default and takes only the spin along one axis, tends to give narrower gaps, and the multicollinear form wider ones. None is known to be the most accurate."]}, "run_times": {"this_property": ["HSE06 single point with band energies (18 atoms, 18 k-points, bands at 6 k-points, spin-polarised): 66 s on 16 vCPUs (Intel Xeon).", "r²SCAN+rVV10 single point with independent-particle optics (18 atoms, 192 k-points, 48-point k-mesh for the optics, 162 bands, k·p interpolation between the k-points, spin-polarised): 1.9 min on 16 vCPUs (Intel Xeon).", "r²SCAN+rVV10 single point with independent-particle optics (18 atoms, 192 k-points, 1 k-point for the optics, 33 empty bands, spin-polarised): 5.2 min on 16 vCPUs (Intel Xeon).", "Together these used 2.2 vCPU-hours."]}}